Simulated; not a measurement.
{"formula": "MgAg7Al4", "space_group": "P-3m1", "property": "optical response and colour of a metal", "method": {"name": "r²SCAN", "program": "dft", "known_error": "In our tests on 21 metals, its reflectance near 633 nm missed the measured one by 4 percentage points in the median, but by 19 to 28 in copper, TiN and AuAl₂, and in an earlier test by 38 in VN."}, "notes": ["The spectrum is that of independent particles, without local fields or spin–orbit coupling. The free electrons' damping isn't calculated, but taken as 0.1 eV. The transitions between bands are smeared by 0.1 eV, and their lifetimes, which would smooth peaks and dips, are left out.", "A reflectance is a flat surface's at normal incidence, and the colour is that of its mirror reflection in daylight. They and ε are means over polarisations. The film is free-standing and has that mean ε, and the sunlight is AM1.5G. The sphere is far smaller than the wavelength, and a value for a range is a mean over photon energy.", "r²SCAN puts the filled d bands of Ag too high, so any transitions from them begin too low, in a true metal by some tenths of an eV.", "The lowest plasmon is taken as the first energy at which ε₁ rises through zero with an ε₂ under 2, or under 5 if that zero is sharp. The strongest peak of energy loss can lie far higher. Over 8 eV ε₁ often grazes zero, so the plasmon can be many eV wide, and another zero could have counted. Its energy hasn't been tested against measurement."], "structure": {"cell": {"a": 4.518, "c": 11.249}, "sites": [["Mg", "1a", 0, 0, 0], ["Ag", "1b", 0, 0, 0.5], ["Ag", "2c", 0, 0, 0.2444], ["Ag", "2d", "1/3", "2/3", 0.091], ["Ag", "2d", "1/3", "2/3", 0.3474], ["Al", "2d", "1/3", "2/3", 0.5877], ["Al", "2d", "1/3", "2/3", 0.8388]], "relaxed_in": "r²SCAN", "starting_structure": "a calculated one from the Alexandria database"}, "values": {"unscreened_plasma_energy_of_free_electrons_eV": 7.44, "least_unscreened_plasma_energy_over_polarisations_eV": 7.09, "polarisation_of_plasmon_and_onset": "none, as they are those of the mean ε", "lowest_plasmon_eV": 11.04, "interband_onset_eV": null, "reflectance_percent": {"450 nm": 65, "550 nm": 63, "633 nm": 61, "650 nm": 60}, "permittivity_at_633_nm": {"ε1": -4.9, "ε2": 25}, "interband_ε2": {"0.5 eV": 19, "0.75 eV": 8.5, "1 eV": 8.2, "1.25 eV": 10, "1.5 eV": 17, "2 eV": 24, "3 eV": 15, "5 eV": 2.7}, "plasmonic_quality_−ε1/ε2_at_633_nm": 0.19, "colour_CIELAB": {"L*": 83, "a*": 0, "b*": -2, "C*": 2}, "sunlight_absorbed_by_an_opaque_piece_percent": 30, "daylight_through_a_10_nm_film_percent": 18, "width_of_hyperbolic_range_eV": 0.0, "absorption_of_a_small_sphere_in_water_um2_per_um3": {"400 to 700 nm": 12, "700 to 1350 nm": 5.8}, "mean_interband_ε2_from_800_to_2500_nm": 11}, "ground_state": {"method": "r²SCAN", "program": "dft", "energy_above_hull_meV_per_atom": 28, "magnetic_order": "none"}, "notes_on_the_results": {"notes": ["The free electrons' plasma energy is 7.44 eV (7.6 across c and 7.1 along c). With the transitions between bands, the lowest plasmon lies at 11.04 eV, where the mean ε₁ rises through zero and ε₂, with the free electrons' part, is 1.7.", "Up to 8 eV, the mean ε₂ of the transitions between bands has a local peak of 25 at 2.0 eV. It is already over 1 at 0.3 eV, the lowest energy that is looked at, so no onset is given. A clear window, in which it stays under 1 just above the plasmon, is looked for only where the plasmon lies under 5 eV.", "At 633 nm, depending on the polarisation, it reflects 60% across c and 63% along c, a contrast of 2 points by the unrounded values.", "The absorption of a small sphere of it in water has no strong, clear peak between 0.5 and 5 eV, but rises to 196 μm² per μm³ by 5 eV. The sphere's plasmon needs ε₁ near −3.5 and a small ε₂."]}, "run_times": {"this_property": ["r²SCAN single point with independent-particle optics (12 atoms, 400 k-points, 139 bands, k·p interpolation between the k-points): 2.1 min on 4 vCPUs (AMD EPYC)."]}}